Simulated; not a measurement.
{"formula": "Zn2InF8", "space_group": "P-1", "property": "magnetic ordering temperature, exchange couplings and magnons", "method": {"name": "r²SCAN linear response, with a classical Monte Carlo", "program": "The DFT code and UppASD 6.0.2", "known_error": "Our tests had too few crystals with such spins to give its error."}, "notes": ["These values belong to the calculated collinear order, which may well not be the real one, and another order would have others.", "The spins are turned slightly, with all the electrons free to relax, and the energy is mapped on E = −Σ J e·e over pairs of unit vectors, so a positive J favours parallel spins.", "The response is on a k-mesh of 240 points, with 122 empty bands and a smearing of 0.05 eV.", "The Curie–Weiss temperature is much rougher than an ordering temperature, and can have the wrong sign where couplings compete.", "An element's sites are numbered as they come in the structure.", "The remaining notes are on the crystal's structure and ground state.", "By the formula's charges, its anions' p bands have holes, which r²SCAN+rVV10 tends to spread too far. A real crystal would probably trap those, on single anions or between two, and so have a wider gap.", "r²SCAN+rVV10 can choose the wrong magnetic order, or give one to a crystal that really has none."], "caution": "Some of these results are doubtful; see the notes after them.", "structure": {"cell": {"a": 3.216, "b": 4.769, "c": 9.613, "alpha": 97.69, "beta": 92.36, "gamma": 107.57}, "sites": [["Zn", "2i", 0.3043, 0.5431, 0.3584], ["In", "1a", 0, 0, 0], ["F", "2i", 0.1245, 0.2577, 0.1956], ["F", "2i", 0.0868, 0.2502, 0.6846], ["F", "2i", 0.3769, 0.7057, 0.5574], ["F", "2i", 0.3974, 0.757, 0.0605]], "relaxed_in": "r²SCAN+rVV10", "starting_structure": "a calculated one from the Alexandria database"}, "values": {"curie_temperature_K": null}, "ground_state": {"method": "r²SCAN+rVV10", "program": "dft", "energy_above_hull_meV_per_atom": 111, "magnetic_order": "ferromagnetic", "kind_of_order_is_decided_in_this_method": false}, "notes_on_the_results": {"notes": ["None of the figures below is given as a value, since its spins lie on molecules or small clusters, whose atoms turn together, and the model takes each atom for a spin of its own.", "In this calculation it is an insulator, with a gap of 0.13 eV. That is judged on a k-mesh, between whose points so narrow a gap may close. Its spins are Zn 0.27, F2 0.10 and F3 0.13 μB, with what they induce around them.", "The chief couplings in meV, each with the first atom's number of such neighbours: Zn–F2 +37.7 (1 at 1.88 Å), −0.9 (1 at 2.00 Å), −0.35 (1 at 4.87 Å), −0.03 (1 at 4.87 Å); Zn–F3 +35.1 (1 at 1.94 Å), +32.6 (1 at 2.01 Å), −1.1 (1 at 2.39 Å); F3–F3 +5.7 (1 at 2.47 Å); F2–F3 +9.6 (1 at 2.78 Å), +4.6 (1 at 3.86 Å); Zn–Zn +0.31 (1 at 7.83 Å). They are chosen by strength, number and nearness, and the strongest left out is Zn–Zn −5.2 (1 at 3.08 Å).", "All of one atom's couplings add up to: Zn +105, F2 +55.0, F3 +87.0 meV. The model fades them out between 7 and 14 Å, and each sum is of the faded ones, though the chief couplings are given whole.", "In the model this order is stable against every small turn, so no spiral, canting or other order lies lower.", "In a classical Monte Carlo (UppASD) it orders at 25 K, against 334 K in mean field. In one direction its order has next to no stiffness, since its layers or chains are hardly coupled or since couplings cancel, and a lone layer or chain of such spins never quite orders. So the Monte Carlo's figure is only an estimate: the temperature at which the order spreads across the finite sample that was simulated, or across one of its layers. Whether and where the real crystal orders would depend on its anisotropy and on quantum fluctuations, which are left out. The Curie–Weiss temperature is +281 K for these classical spins.", "Magnons, by UppASD's linear spin-wave theory without anisotropy: their band is 1780 meV wide, and the stiffness D of ħω = Dq² is 56 meV Å², the geometric mean of three principal values that run from 32 to 110. That is an exchange stiffness A of 0.16 pJ/m.", "With the same couplings, quantum spins that all had one S would have mean-field and Curie–Weiss temperatures (S + 1)/S times as large as these classical ones. But the model's moments differ in size, and if the real spins do too, no such factor holds.", "The remaining notes are on the crystal's structure and ground state.", "The crystal's relaxation moved far from the starting structure.", "The magnetic order is undecided, since the lowest states are too close to rank with confidence.", "The gap depends on the order: in r²SCAN+rVV10 and on the same k-points, another state, with opposed spins and no net moment, has a gap that is 0.07 eV wider."]}, "run_times": {"this_property": ["r²SCAN single point (11 atoms, 140 k-points, spin-polarised, light settings): 7 s on 16 vCPUs (AMD EPYC).", "r²SCAN single point with exchange couplings (11 atoms, 240 k-points, spin-polarised): 14 min on 16 vCPUs (AMD EPYC).", "UppASD, classical Heisenberg Monte Carlo temperature scan with the model's ground state and spin waves (6 spins and 1,549 couplings per cell, supercells of some thousands of spins): 39 s on 16 vCPUs (AMD EPYC).", "Together these used 4.0 vCPU-hours."]}}